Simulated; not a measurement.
{"formula": "RbPO3", "space_group": "Pnma", "property": "effective masses", "method": {"name": "r²SCAN without spin–orbit coupling or phonons, as the bare bands' conductivity masses, averaged over each edge's carriers at 300 K", "program": "The DFT code and BoltzTraP2 26.3.1", "known_error": "We have no test on bands as narrow as its holes', whose masses depend strongly on the functional, and whose real carriers often hop as small polarons, while in our tests the electrons' masses of 12 semiconductors were 8% off HSE06's."}, "notes": ["A carrier's mass is the harmonic mean over directions.", "The distance to the next band is the least at one k-point, among the states within 0.1 eV of the edge.", "Coordinates of k are in the reciprocal axes of the conventional cell.", "The remaining notes are on the crystal's structure and ground state.", "A real form can lie above another if it is made at high pressure or temperature. DFT can also misrank two forms, as r²SCAN puts rutile above anatase, and hcp Co above bcc.", "The gap in r²SCAN is typically 20 to 30% too narrow, by our tests."], "structure": {"cell": {"a": 4.524, "b": 6.114, "c": 12.796}, "sites": [["Rb", "4c", 0.2228, 0.25, 0.0948], ["P", "4c", 0.3286, 0.25, 0.8248], ["O", "4c", 0.1718, 0.25, 0.7115], ["O", "8d", 0.229, 0.54, 0.3798]], "relaxed_in": "r²SCAN", "starting_structure": "a calculated one from the Materials Project"}, "values": {"electron_mass_mₑ": 0.51, "electron_masses_by_direction_mₑ": {"along c": 0.48, "along a": 0.53, "along b": 0.54}, "electron_density_of_states_mass_mₑ": 0.51, "effective_density_of_conduction_states_at_300_K_per_cm3": 9.2e+18, "conduction_bottom_at": "Γ", "distance_to_the_next_conduction_band_eV": 0.91, "hole_mass_mₑ": 7.0, "hole_masses_by_direction_mₑ": {"along b": 3.6, "along c": 13, "along a": 14}, "hole_density_of_states_mass_mₑ": 13, "effective_density_of_valence_states_at_300_K_per_cm3": 1.2e+21, "valence_top_at": "near k = (0.24, 0, 0)", "distance_to_the_next_valence_band_eV": 0.0}, "ground_state": {"method": "r²SCAN", "program": "dft", "energy_above_hull_meV_per_atom": 12, "magnetic_order": "none"}, "notes_on_the_results": {"notes": ["The valence band comes within 0.02 eV of its top at Γ too.", "The remaining notes are on the crystal's structure and ground state.", "The crystal lies 12 meV per atom above another structure of this formula, a measured one (COD 2310557) in space group P2_1/c."]}, "run_times": {"this_property": ["r²SCAN single point with band energies, 5 runs (20 atoms, 24 k-points): from 10 s (bands at 167 k-points) to 18 s (bands at 320 k-points) on 16 vCPUs (AMD EPYC), summing to 72 s.", "r²SCAN single point with band energies, 2 runs (20 atoms, 24 k-points): 8 s (bands at 1 k-point) and 13 s (bands at 21 k-points) on 4 vCPUs (AMD EPYC).", "BoltzTraP2, band interpolation and Boltzmann transport (20 atoms, 6 bands, 352 irreducible k-points): 11 s on 4 vCPUs (AMD EPYC).", "Together these used 21 vCPU-minutes."]}}